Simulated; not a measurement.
{"formula": "Cs5P2I2", "space_group": "Cmce", "property": "magnetic ground state among collinear orders", "method": {"name": "r²SCAN+rVV10", "program": "dft", "known_error": "On insulators without a U in our tests, it told rightly whether a magnet has a net moment or is an antiferromagnet in 124 of 135, missed measured ordered moments by 0.4 μB on average, and gave an order to 9 of 22 that really have none. Its competing phases and elements may have used any of our builds. Put on one zero, their energies agreed within 0.13 meV per atom in nine of ten, but about one magnetic run in fifty ended in another state."}, "notes": ["The moments are spins alone, and a site's is that within a sphere whose radius is about 0.4 of its atom's shortest bond.", "The values with spin–orbit coupling rest on a further run, with no atom moved and the spins started along c. All the others leave it out."], "caution": "Some of these results are doubtful; see the notes after them.", "values": {"magnetic_order": "ferromagnetic", "kind_of_order_is_decided_in_this_method": false, "net_moment_μB_per_formula_unit": 1.0, "magnetisation_T": 0.03, "site_moments_μB": {"P": 0.14}, "with_spin_orbit": {"net_spin_moment_μB_per_formula_unit": 1.0}, "without_it_on_the_same_k_points": {"net_spin_moment_μB_per_formula_unit": 1.0}, "list_of_orders": [{"order": "parallel spins", "energy_meV_per_magnetic_atom": 0}, {"order": "no moments", "energy_meV_per_magnetic_atom": 116}]}, "structure": {"cell": {"a": 18.107, "b": 9.334, "c": 9.343}, "sites": [["Cs", "4a", 0, 0, 0], ["Cs", "16g", 0.1245, 0.1958, 0.3048], ["P", "8f", 0, 0.0818, 0.5817], ["I", "8d", 0.2179, 0, 0]], "relaxed_in": "r²SCAN+rVV10", "starting_structure": "a calculated one from the Alexandria database"}, "ground_state": {"method": "r²SCAN+rVV10", "program": "dft", "energy_above_hull_meV_per_atom": 26}, "notes_on_the_results": {"notes": ["By their coarse meshes of k-points, the list's energies can be several meV off.", "The magnetic order is undecided, since a rougher run with opposed spins, which are slight within the atomic spheres, ended near or below parallel spins and wasn't followed up. The values are for the lowest of the other states.", "No state is clearly lower than this one, of those found from six collinear starts. The list's distances and energies, per P, are from rougher runs with fewer k-points, on the structure relaxed from parallel spins. With the two compared states relaxed and with the full k-points, the best other state lies 102 meV per P higher. Most of the moment lies outside the spheres of the atoms that count as magnetic, so these energies aren't couplings between those atoms' spins. One rougher run, whose opposed spins are slight within the atomic spheres, ended 0.1 meV per P below parallel spins, and isn't counted among the other states. So parallel spins may lead by less or not at all.", "In r²SCAN+rVV10, a gap as narrow as this crystal's is often half the real one, or less."]}}